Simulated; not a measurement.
{"formula": "Li6FeV(CO3)2(PO4)2", "space_group": "Pm", "property": "effective masses", "method": {"name": "r²SCAN+U without spin–orbit coupling or phonons, as the bare bands' conductivity masses, averaged over each edge's carriers at 300 K", "program": "The DFT code and BoltzTraP2 26.3.1"}, "notes": ["A carrier's mass is the harmonic mean over directions.", "The distance to the next band is the least at one k-point, among the states within 0.1 eV of the edge.", "The masses are averaged over magnetic domains.", "The moments are held in their order, which a real crystal may have lost at 300 K. Another order, even of nearly the same energy, can halve or double a heavy mass.", "Values are capped at 50 mₑ. A heavier mass is only rough, and the interpolation's noise can make it far too light.", "These masses can depend strongly on the U, and with the same U two codes differed by a quarter in one of our tests. Real carriers in such a crystal may hop as small polarons, which are left out.", "The remaining notes are on the crystal's structure and ground state.", "In our tests on oxides, the gap in r²SCAN with a U missed measured ones by 0.5 eV on average, and was about as often too wide as too narrow.", "r²SCAN+U can choose the wrong magnetic order, or give one to a crystal that really has none."], "caution": "Some of these results are doubtful; see the notes after them.", "structure": {"cell": {"a": 4.928, "b": 6.436, "c": 8.454, "beta": 96.68}, "sites": [["Li", "1a", 0, 0, 0], ["Li", "1b", 0.3952, 0.5, 0.2078], ["Li", "2c", 0.4658, 0.2274, 0.8298], ["Li", "2c", 0.9272, 0.264, 0.3795], ["Fe", "1a", 0.4088, 0, 0.4354], ["V", "1b", 0.9876, 0.5, 0.7791], ["C", "1a", 0.5318, 0, 0.1421], ["C", "1b", 0.8626, 0.5, 0.0669], ["P", "1a", 0.9292, 0, 0.6969], ["P", "1b", 0.4654, 0.5, 0.5141], ["O", "1a", 0.0279, 0, 0.5326], ["O", "1a", 0.2813, 0, 0.1682], ["O", "1a", 0.6013, 0, 1.0004], ["O", "1a", 0.6122, 0, 0.676], ["O", "1a", 0.7162, 0, 0.2648], ["O", "1b", 0.1129, 0.5, 0.0381], ["O", "1b", 0.3618, 0.5, 0.6768], ["O", "1b", 0.6785, 0.5, 0.9443], ["O", "1b", 0.7813, 0.5, 0.536], ["O", "1b", 0.7963, 0.5, 0.209], ["O", "2c", 0.0392, 0.1844, 0.8018], ["O", "2c", 0.358, 0.3129, 0.4092]], "relaxed_in": "r²SCAN+U (U = 2.5 eV on Fe and 1 eV on V)", "starting_structure": "a calculated one from the Materials Project"}, "values": {"electron_mass_mₑ": "over 50", "electron_masses_by_direction_mₑ": {"along c": "over 50", "along b": "over 50", "normal to the bc plane": "over 50"}, "electron_density_of_states_mass_mₑ": 24, "effective_density_of_conduction_states_at_300_K_per_cm3": 3e+21, "distance_to_the_next_conduction_band_of_its_spin_eV": 0.24, "hole_mass_mₑ": "over 50", "hole_masses_by_direction_mₑ": {"along b": "over 50", "at 9° from c": "over 50", "at 9° from the normal to the bc plane": "over 50"}, "hole_density_of_states_mass_mₑ": 27, "effective_density_of_valence_states_at_300_K_per_cm3": 3.6e+21, "distance_to_the_next_valence_band_of_its_spin_eV": 0.07}, "ground_state": {"method": "r²SCAN+U", "program": "dft", "energy_above_hull_meV_per_atom": 71, "magnetic_order": "antiferromagnetic"}, "notes_on_the_results": {"notes": ["Electrons: 440 mₑ along c, 1900 along b and 3700 normal to the bc plane, with a harmonic mean of 970. Their density-of-states mass, with all bands and valleys, is 24.3 mₑ. At the edge's own wavevector, the next band of its spin lies 0.25 eV higher. Among the states within 0.1 eV of the edge, that vertical distance falls to about 0.24 eV.", "Holes: 3000 mₑ along b, 3400 at 9° from c and 5700 at 9° from the normal to the bc plane, with a harmonic mean of 3700. Their density-of-states mass, with all bands and valleys, is 27.4 mₑ. At the edge's own wavevector, the next band of its spin lies 0.07 eV lower. Among the states within 0.1 eV of the edge, that vertical distance is no smaller.", "The magnetic cell is twice as large as the crystal's primitive cell. That folds the bands, so the next band can be the same one, brought from another wavevector."], "on_the_method": {"known_error": "We have no test on magnets or on bands as narrow as its electrons' and holes', whose masses depend strongly on the functional and the U, and whose real carriers often hop as small polarons."}}, "run_times": {"this_property": ["r²SCAN+U single point with band energies, 4 runs (52 atoms, 72 k-points, spin-polarised): from 2.6 min (bands at 63 k-points) to 15 min (bands at 320 k-points) on 16 vCPUs (Intel Xeon), summing to 33 min.", "BoltzTraP2, band interpolation and Boltzmann transport (52 atoms, 10 bands, 63 irreducible k-points): 5 s on 4 vCPUs (AMD EPYC).", "Together these used 8.7 vCPU-hours."]}}